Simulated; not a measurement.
{"title": "A matched pair for the selective deposition of Al₂O₃: Al(iBu)₃, with no inhibitor, on Mo(110) and on SiO₂", "precursor": "Al(iBu)₃ [triisobutylaluminium]", "series": ["Selective deposition: Al(iBu)₃ [triisobutylaluminium], with no inhibitor, on two surfaces. The first is each member in turn, and the second is amorphous SiO₂ with 4.1 OH per nm²", "Selective deposition: each precursor, with no inhibitor, on two surfaces. The first is bare Mo(110), and the second is amorphous SiO₂ with 4.1 OH per nm²"], "method": "Plane-wave PAW DFT, on periodic slabs. Learned potentials quenched any glass and proposed the poses and paths, and r²SCAN+rVV10 refined the lowest, so it gives the structures, bond lengths and charges. The other functionals' energies are single points on those structures, with hybrids only where the slab has a gap. A lower pose or path may exist, and only a few sorts of first reaction were searched.", "known_errors": "Such calculations failed our test of whether they predict a measured selectivity. A kinetic rule, which we fixed beforehand, turned their energies into a call of growth on one surface, on the other, or with no selectivity. It was right for 22 of 50 published cases (44%), where always saying “no selectivity” is right for 25. Of the 25 selective cases it got 6 and had 3 backwards, and it called 9 of the other 25 selective. Where all the functionals agreed it was right for 19 of 38. On 24 further cases it got 11, as does that same guess. This tests the slabs, the energies and that rule together, and says nothing of any one energy's accuracy. The simpler comparisons of rates that are given here weren't tested themselves, and neither they nor the methods' agreement should be read as a forecast of whether or where a film grows. Each surface is one small, ideal patch, which is taken to stay as it is. A rate is that of the most reactive site that was found, however scarce, so a face with few such sites can seem as reactive as one with many. Steps, grain boundaries, dirt, later reactions, the precursor's decomposition in the gas and the growth of nuclei are left out, so a ratio of first steps' rates isn't a film's selectivity. This method's transition states missed our check against measurements: r²SCAN+rVV10 put 18 of 19, mostly of small molecules on silicon and metals, lower against the gas than experiments do, and was off by 0.38 eV on average (76% of their mean size, or 3.7 decades in a rate at 250 °C), and rev-vdW-DF2 by 0.30 eV (59%). A second check judged r²SCAN+rVV10's mean errors by pass marks that we fixed beforehand. Its measurements are mostly of small molecules, and its desorptions mostly of weakly bound ones, near 200 K. The 55 free-energy barriers to desorption from metals were 22% off, mostly too high, which passes, but is no better than guessing one value for all (rev-vdW-DF2 was 30% off, mostly too low, and misses). Without Au and Ag r²SCAN+rVV10's error is 32%, which would miss. The 31 on bare oxides and graphite were 18% off, which passes (rev-vdW-DF2 was 29% off, and misses). The 20 prefactors of desorption were 1.5 decades off, mostly too high, which only just passes, but is no better than guessing one value for all. The 16 free-energy barriers to a first reaction on metals were 26% off, mostly too low, which misses (rev-vdW-DF2 was 26% off, mostly too low, and misses). The 14 free-energy barriers to a layer's decomposition on metals were 51% off, mostly too high, which misses, and is no better than guessing one value for all (rev-vdW-DF2 was 50% off, and misses). The worst was four times too high, in a perfect layer that left its fragments no free site, and 3 more layers gave no value. The 10 chances that a precursor reacts at a collision were 4.2 decades off, too high in 8, which misses, and is no better than guessing one value for all (rev-vdW-DF2 was 4.0 decades off, too high in 8, and misses). About half of those references are our estimates from the dose that saturates a face, whereas the calculation is for its best site. The 12 chances that H₂ or CH₄ reacts at a collision with a metal were 1.6 decades off, too high in 12, which passes (rev-vdW-DF2 was 1.0 decades off, too high in 10, and passes). The 43 full layers' densities were 27% off, which misses. On metals the outcome was right for 42 of 43 molecules that react on heating, and 18 of 27 that leave whole, which misses. Another 5 of its slowest cases hadn't ended. No rate was checked for a precursor of Mo, Ru or Hf, on a native oxide, or for any precursor on a layer. The SiO₂ slab isn't in its lowest form. The values here count from the slab as it was prepared, unless they say otherwise.", "definitions": "Energies are electronic ones, in eV, with no zero-point term. A binding energy, a top and a reaction energy count from the surface and the molecule apart, and are negative where they lie lower. A reaction's top is its highest saddle, or what stands in for one, and its products may lie higher still. Its barrier is that top above the whole molecule's bound state, as it's given. No barrier was searched between that state and the gas or a path's start, so the desorption barrier is taken as the binding's size. A reaction's values are those of the site where its path was followed, and its product may lie lower at another. A table of the fastest reaction's rates takes each method's own fastest at each temperature. A star marks what is bound to the surface, and ·H a molecule or ligand that has taken up a hydrogen.", "rates": {"about": "Rates are by transition-state theory, from each named method's energies on r²SCAN+rVV10's structures, with a value for each temperature. The spread is the range of the methods' logarithms. rev-vdW-DF2 and optB88-vdW are close kin, so their agreement shows little. Gases are ideal, with their translation, rigid rotation, symmetry number and spin. Calculated vibrations are r²SCAN+rVV10's harmonic ones, of the whole molecule and of the surface's light atoms that it engages. A small imaginary one counts as real, and any under 50 cm⁻¹ is raised to that. Estimated vibrations come from a rule of ours, which turns a gas's rigid motions into soft vibrations and is fitted to calculated ones, so their prefactors are only typical ones. On 919 calculated states, most of them outside that fit, it misses the free energy's thermal part by 12% on average (about 13-fold in a rate at 280 °C), and by far more with bulky ligands, so it's shifted to match a like calculated state where there is one. Every site is taken to cover 0.2 nm², to match the calculated one, to ignore its neighbours and to trap each molecule that strikes it while it's empty. Desorption follows from that by detailed balance. “At once” marks a constant over kT/h, about 10¹³ s⁻¹, where this theory fails and no spread is given. A reaction's rate is how fast an unreacted site is converted for good, if that were its only reaction. A product can fall back until its by-product leaves, or until a further step uses it up, which is assumed to take a second. Only the time that a site spends unreacted is counted, so a rate can exceed that step's. An H atom that splits off an arriving molecule on a metal is assumed not to return. The rate includes the wait for a molecule, so it can't exceed the collisions, and methods that all reach that limit may still differ on the barrier. Tunnelling, other conformers and a weakly bound molecule's free gliding are left out, so the spread isn't the whole error. These are single steps on an ideal face, and not rates of growth.", "celsius": [150, 250, 350], "pressures_Pa": {"precursor": 10}}, "surfaces": {"Mo(110)": {"is": "bare Mo(110)", "work_function_eV": {"r²SCAN+rVV10": 4.75}}, "SiO₂": {"is": "amorphous SiO₂ with 4.1 OH per nm²", "note": "This is one patch of 1.5 nm² of one glass, whose sites differ from each other and from other patches'. It has strained small rings, and hollows about 5 Å deep.", "slab's_band_edges_from_the_vacuum_eV": {"r²SCAN+rVV10": {"highest_filled": -8.15, "lowest_empty": -1.93}, "HSE06-D3(BJ)": {"highest_filled": -9.09, "lowest_empty": -1.75}}}}, "precursor_on_the_clean_surfaces": {"Mo(110)": {"cell": "1.54 nm², 88 atoms before the gas, 3×3 k-points and 510 eV", "whole_molecule": {"held_by": "3 bonds between its Al and the face's Mo and 3 bonds between its C and the face's Mo", "shortest_distances_Å": {"its Al to the face's Mo": 2.7, "its C to the face's Mo": 2.59}, "its_most_stretched_bond": "C–H, by 4%", "binding_energy_eV": {"r²SCAN+rVV10": -3.04, "rev-vdW-DF2": -2.59, "optB88-vdW": -2.58, "spread": "0.46 eV (15%)"}, "vibrations": "calculated", "desorption": {"log10_prefactor_per_second_at_250_C": 20.8, "log10_rate_constant_per_second": {"r²SCAN+rVV10": [-16.1, -9.0, -4.3], "rev-vdW-DF2": [-10.7, -4.7, -0.6], "optB88-vdW": [-10.6, -4.6, -0.5], "spread": [5.5, 4.4, 3.8]}}}, "fastest_reaction_by_r²SCAN+rVV10_at_250_C": {"equation": "Al(iBu)₃ → C₁₂H₂₆Al* + H*, by C–H scission", "doubts": ["Some of these results are doubtful; see the notes after them."], "sort": "scission of one of its C–H bonds", "lengths_at_its_top_Å": {"C–H, parting": 1.68}, "barrier_eV": {"r²SCAN+rVV10": 0.48, "rev-vdW-DF2": 0.46, "optB88-vdW": 0.51, "spread": "0.05 eV (10%)"}, "top_eV": {"r²SCAN+rVV10": -2.56, "rev-vdW-DF2": -2.13, "optB88-vdW": -2.06, "spread": "0.50 eV (20%)"}, "vibrations": "calculated and estimated", "log10_prefactor_per_second_at_250_C": 13.2, "notes_on_the_results": {"doubts": ["Another proposed path, which might be lower, came to nothing in DFT.", "Its reaction energy is that of a lower form of the product, to which no way was calculated."]}}, "log10_rate_of_the_fastest_reaction_per_site_per_second": {"r²SCAN+rVV10": [4.3, 4.2, 4.2], "rev-vdW-DF2": [4.3, 4.2, 4.2], "optB88-vdW": [4.3, 4.2, 4.2], "spread": [0.0, 0.0, 0.0]}, "other_reactions": [{"equation": "Al(iBu)₃ → Al(iBu)₂* + iBu*", "r²SCAN+rVV10": {"top_eV": -2.92}}]}, "SiO₂": {"cell": "1.45 nm², 101 atoms before the gas, 1×1 k-points and 540 eV", "whole_molecule": {"held_by": "1 bond between its Al and the face's O", "shortest_distances_Å": {"its Al to the face's O": 1.99}, "bader_charge_of_the_bound_molecule_e": 0.05, "binding_energy_eV": {"r²SCAN+rVV10": -1.5, "rev-vdW-DF2": -1.31, "optB88-vdW": -1.67, "HSE06-D3(BJ)": -1.55, "ωB97M-V": -1.51, "spread": "0.36 eV (24%)"}, "vibrations": "calculated", "desorption": {"log10_prefactor_per_second_at_250_C": 19.5, "log10_rate_constant_per_second": {"r²SCAN+rVV10": [2.7, 5.9, 8.1], "rev-vdW-DF2": [4.9, 7.7, 9.6], "optB88-vdW": [0.6, 4.2, 6.7], "HSE06-D3(BJ)": [2.0, 5.4, 7.6], "ωB97M-V": [2.5, 5.8, 7.9], "spread": [4.3, 3.5, 2.9]}}}, "fastest_reaction_by_r²SCAN+rVV10_at_250_C": {"equation": "O–H* + Al(iBu)₃ → O–Al(iBu)₂* + isobutane", "sort": "exchange of its iBu with the face's O–H", "lengths_at_its_top_Å": {"O–H, parting": 1.12, "Al–C, parting": 2.11, "H–C, forming": 1.51, "Al–O, forming": 1.93}, "barrier_eV": {"r²SCAN+rVV10": 0.38, "rev-vdW-DF2": 0.38, "optB88-vdW": 0.44, "HSE06-D3(BJ)": 0.45, "ωB97M-V": 0.57, "spread": "0.19 eV (50%)"}, "top_eV": {"r²SCAN+rVV10": -1.11, "rev-vdW-DF2": -0.93, "optB88-vdW": -1.23, "HSE06-D3(BJ)": -1.1, "ωB97M-V": -0.94, "spread": "0.30 eV (27%)"}, "reaction_energy_with_the_by_product_in_the_gas_eV": {"r²SCAN+rVV10": -2.65, "rev-vdW-DF2": -2.52, "optB88-vdW": -2.78, "HSE06-D3(BJ)": -2.7, "ωB97M-V": -2.64, "spread": "0.26 eV (10%)"}, "the_same_with_the_product_settled_to_a_lower_form_which_the_rates_do_not_use_eV": {"r²SCAN+rVV10": -2.78, "rev-vdW-DF2": -2.63, "optB88-vdW": -2.92, "HSE06-D3(BJ)": -2.82, "ωB97M-V": -2.76, "spread": "0.29 eV (10%)"}, "desorption_barrier_of_the_by_product_eV": {"r²SCAN+rVV10": 0.32, "rev-vdW-DF2": 0.31, "optB88-vdW": 0.43, "HSE06-D3(BJ)": 0.36, "ωB97M-V": 0.34, "spread": "0.12 eV (38%)"}, "vibrations": "calculated", "log10_prefactor_per_second_at_250_C": 11.7}, "log10_rate_of_the_fastest_reaction_per_site_per_second": {"r²SCAN+rVV10": [4.3, 4.2, 4.2], "rev-vdW-DF2": [4.3, 4.2, 3.8], "optB88-vdW": [4.3, 4.2, 4.2], "HSE06-D3(BJ)": [4.3, 4.2, 4.2], "ωB97M-V": [4.3, 4.2, 3.9], "spread": [0.0, 0.0, 0.4]}, "other_reactions": [{"equation": "Al(iBu)₃ → AlC₈H₁₈* + C₄H₉*", "doubts": ["Some of these results are doubtful; see the notes after them."], "r²SCAN+rVV10": {"top_eV": -0.25}, "notes_on_the_results": {"doubts": ["Its reaction energy is that of a lower form of the product, to which no way was calculated."]}}]}}, "comparison": {"about": "These are calculated steps on ideal slabs, and no forecast of whether or where a film grows, even where the methods agree. A rule that we built on such steps called 22 of 50 published cases of selective deposition rightly (44%), where always saying “no selectivity” gets 25. What follows comes from the same states as the rates above. The precursor's uptake is how often an empty site gains it for at least a second. Where the bound molecule stays that long, every collision is assumed to count, less any that a calculated saddle before that state turns back. Otherwise it's the collisions times the chance of its likeliest reaction that leaves its central atom there. It has a range where a product can fall back or carry that atom off, or where the whole molecule, if it ignored its neighbours, would fill most sites but leaves within a second, as the further step that uses that state up takes a second or no time. Where r²SCAN+rVV10 has a by-product leave within that second, its calculated exit is the further step, and gives no range.", "log10_of_the_precursor's_uptake_on_Mo(110)_over_that_on_SiO₂": {"r²SCAN+rVV10": [0.0, 0.0, 0.0], "rev-vdW-DF2": [0.0, 0.0, 0.4], "optB88-vdW": [0.0, 0.0, 0.0], "spread": [0.0, 0.0, 0.4]}, "at_250_C": "By r²SCAN+rVV10, on Mo(110) the precursor binds by 3.0 eV and stays, and is assumed to be taken up at every collision, which is an upper limit, as any barrier on its way in is left out. On SiO₂ the precursor is taken up by reacting (O–H* + Al(iBu)₃ → O–Al(iBu)₂* + isobutane), at about 10^4 s⁻¹. Its calculated uptake is within tenfold on the two by all 3 methods. It's over 1 s⁻¹ on both by all 3 methods."}, "run_times": {"about": "Measured hours of all the calculations that this pair draws on, most of which other records share. A card is a GPU.", "programs": ["dft", "dft", "PET-MAD-S 1.6.0", "simple-dftd3 1.7"], "r²SCAN+rVV10": {"core_hours": 898.59}, "rev-vdW-DF2": {"core_hours": 36.28}, "optB88-vdW": {"core_hours": 49.78}, "HSE06-D3(BJ)": {"core_hours": 15.15}, "ωB97M-V": {"core_hours": 45.94, "card_hours": 0.01}, "searches, and other runs": {"core_hours": 122.85, "card_hours": 0.05}}}